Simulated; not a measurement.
{"formula": "C11H9N3", "space_group": "P-1", "property": "orbital make-up of the electronic states", "method": {"name": "r²SCAN+rVV10, with Löwdin's projections of the states", "program": "our DFT code", "known_error": "In our tests on 61 crystals, our DFT code and VASP agreed within 0.05 eV on a centre and 1 point on a share nine times in ten, but another choice of orbitals often changes a share by 10 to 60% of itself, and typically moves a centre by 0.1 eV, or by 0.3 for an early metal's d and 0.7 for a metal's p."}, "notes": ["Our DFT code projects the states on free atoms' orbitals, made orthogonal by Löwdin's method, and our own script averages over energy, so counts and shares are approximate.", "A shell's centre is the mean energy of the middle 80% of its filled states, over all its element's atoms, and its marks are the means around their 10% and 90% points. Its count includes its share of the bonds, so a formally empty shell has one too.", "Energies are from the valence-band top, and states are counted down to −12 eV. A shell may have gaps between its marks, so its centre is a mean and needn't be a level. Weight in a distant band can pull a mark far out, and the centre too.", "The shares of the highest filled and the lowest empty state are means over any states that are degenerate with them. Those within 0.3 eV can differ, since a flatter band nearby can outweigh that state.", "The rest of the states lies in shells that aren't named, such as most elements' outer s, or in no orbital, as between the atoms.", "The remaining notes are on the crystal's structure and ground state.", "In a crystal of molecules, the gap in r²SCAN+rVV10 was typically 35 to 45% narrower than by G₀W₀ in our tests."], "caution": "Some of these results are doubtful; see the notes after them.", "values": {"filled_shells": {"C 2p": {"electrons_per_atom": 2.7, "centre_eV": -5.51, "lower_mark_eV": -10.1, "upper_mark_eV": -2.3}, "H 1s": {"electrons_per_atom": 0.7, "centre_eV": -6.13, "lower_mark_eV": -10.3, "upper_mark_eV": -3.0}, "N 2p": {"electrons_per_atom": 3.4, "centre_eV": -4.05, "lower_mark_eV": -7.1, "upper_mark_eV": -1.4}}, "shares_within_0.3_eV_of_the_valence_band_top_percent": {"N 2p": 46, "C 2p": 44, "H 1s": 9, "the rest": 1}, "shares_within_0.3_eV_of_the_conduction_band_bottom_percent": {"C 2p": 75, "N 2p": 18, "H 1s": 2, "the rest": 5}, "shares_of_the_highest_filled_state_percent": {"C 2p": 47, "N 2p": 45, "H 1s": 7, "the rest": 1}, "shares_of_the_lowest_empty_state_percent": {"C 2p": 74, "N 2p": 18, "H 1s": 3, "the rest": 5}}, "structure": {"cell": {"a": 7.853, "b": 8.035, "c": 7.862, "alpha": 83.84, "beta": 76.76, "gamma": 64.35}, "sites": [["C", "2i", 0.0264, 0.2164, 0.4452], ["C", "2i", 0.0513, 0.0783, 0.1534], ["C", "2i", 0.0493, 0.3477, 0.6986], ["C", "2i", 0.1357, 0.2527, 0.5451], ["C", "2i", 0.1515, 0.5907, 0.2363], ["C", "2i", 0.1765, 0.7203, 0.4883], ["C", "2i", 0.2395, 0.4977, 0.0752], ["C", "2i", 0.2625, 0.0012, 0.0509], ["C", "2i", 0.2622, 0.6259, 0.3307], ["C", "2i", 0.297, 0.7565, 0.574], ["C", "2i", 0.3199, 0.0475, 0.2092], ["H", "2i", 0.0091, 0.0229, 0.8076], ["H", "2i", 0.0521, 0.8012, 0.9039], ["H", "2i", 0.1357, 0.376, 0.7712], ["H", "2i", 0.2895, 0.2066, 0.4962], ["H", "2i", 0.2847, 0.0803, 0.9335], ["H", "2i", 0.3267, 0.8553, 0.0193], ["H", "2i", 0.382, 0.1477, 0.1864], ["H", "2i", 0.4155, 0.5816, 0.2808], ["H", "2i", 0.4092, 0.9283, 0.2796], ["N", "2i", 0.1154, 0.1256, 0.2952], ["N", "2i", 0.3105, 0.4232, 0.9417], ["N", "2i", 0.4012, 0.7858, 0.6368]], "relaxed_in": "r²SCAN+rVV10", "starting_structure": "a measured one from the Crystallography Open Database"}, "ground_state": {"method": "r²SCAN+rVV10", "program": "our DFT code", "energy_above_hull_meV_per_atom": 281, "magnetic_order": "none"}, "notes_on_the_results": {"notes": ["What a shell has below the lowest energy that is counted, as in the 2s bands of N, O and F, is left out, so its count can be short. That limit may run through a band here, so the marks and centres of C 2p and H 1s may depend on it.", "The remaining notes are on the crystal's structure and ground state.", "Its volume ends 6% smaller than in the measured structure from which it began. The calculation leaves out thermal and zero-point expansion."]}, "run_times": {"this_property": ["Our DFT code, r²SCAN+rVV10 single point with density of states (46 atoms, 4×4×4 k-mesh, 8×8×8 k-mesh for the density of states): 87 s on 16 vCPUs (AMD EPYC)."]}}